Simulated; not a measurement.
{"formula": "MnPO4", "space_group": "Pnma", "property": "quasiparticle band gap", "method": {"name": "G₀W₀ from r²SCAN, without phonons or spin–orbit coupling, but for the values that name the coupling", "program": "VASP 6.6.1", "known_error": "In our tests on 16 magnetic insulators of 3d metals, G₀W₀ from r²SCAN missed the measured gap, mostly an optical one, by 0.35 eV on average and by 1.1 at worst, and was usually too narrow."}, "notes": ["The d orbitals of Mn are filled as in the ground state, but neither r²SCAN nor G₀W₀ has a U.", "Excitations within a partly filled d shell can absorb light far below this gap.", "VASP gives the quasiparticle levels, in the ground state's magnetic order, and our own scripts extrapolate them in k-points and basis and interpolate them between k-points.", "Coordinates of k are in the reciprocal axes of the conventional cell.", "The remaining notes are on the crystal's structure and ground state.", "r²SCAN+U can choose the wrong magnetic order, or give one to a crystal that really has none."], "caution": "Some of these results are doubtful; see the notes after them.", "values": {"band_gap_eV": 3.01, "gap_type": "direct, or nearly so", "valence_top_at": "near k = (0, 0, 0.17)", "conduction_bottom_at": "near k = (0, 0, 0.17)", "least_direct_gap_eV": 3.01, "numerical_error_eV": 0.16, "band_gap_with_spin_orbit_eV": 3.02, "band_gap_in_r²SCAN_eV": 1.2, "quasiparticle_weight_at_valence_top": 0.69, "quasiparticle_weight_at_conduction_bottom": 0.68}, "structure": {"cell": {"a": 9.681, "b": 5.941, "c": 4.812}, "sites": [["Mn", "4c", 0.2133, 0.25, 0.0839], ["P", "4c", 0.4023, 0.25, 0.6013], ["O", "4c", 0.0583, 0.25, 0.8505], ["O", "4c", 0.3773, 0.25, 0.2874], ["O", "8d", 0.1673, 0.5476, 0.2478]], "relaxed_in": "r²SCAN+U (U = 1.7 eV on Mn)", "starting_structure": "a calculated one from the Open Quantum Materials Database"}, "ground_state": {"method": "r²SCAN+U", "program": "our DFT code", "energy_above_hull_meV_per_atom": 16, "band_gap_eV": 1.49, "magnetic_order": "antiferromagnetic"}, "notes_on_the_results": {"notes": ["Other k-points, in another valley or along a flat band, lie so near an edge in energy that whether the gap is direct is too close to tell.", "By their charge within the atoms' spheres, at the nearest k-points that were calculated, the states at the top are 47% Mn d and 42% O p, and those at the bottom 67% Mn d and 15% O p. In these runs r²SCAN's own gap is 1.20 eV. The electrons' permittivity ε∞, in the RPA on r²SCAN's orbitals, is 4.0 on the finest mesh, and 4.2 on the one before. The quasiparticles' weights Z are 0.69 at the top and 0.68 at the bottom.", "Convergence: meshes of 8 and 12 k-points, with the screening and the empty bands cut off at 100 eV, put the two edge states 3.06 eV apart. Extrapolating the mesh changes that by −0.02 eV, and extrapolating the basis by −0.02 eV. These steps are numerical, and only their sum is G₀W₀'s gap. The basis's effect was found on a coarse mesh, with cutoffs of up to 320 eV, and carried to these states by a fit on their orbitals. The gap's numerical error is about ±0.16 eV, mostly from the basis.", "With spin–orbit coupling and the spins along c, the gap is 3.02 eV. The shifts are those of like states in self-consistent r²SCAN+U, at the edges' k-points and others near them in energy. That run has a U of 4 eV, starts from the collinear filling of the d orbitals, and tries no other.", "The remaining notes are on the crystal's structure and ground state.", "The crystal lies 16 meV per atom above another structure of this formula, one built by analogy with a form of MnAsO₄, in space group P2_1/c."]}, "run_times": {"this_property": ["Our DFT code, r²SCAN+U single point with band energies (24 atoms, 144 k-points, bands at 4 k-points, spin-polarised): 20 s on 16 vCPUs (AMD EPYC)."]}}